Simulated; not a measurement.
{"formula": "Ti2BiS", "space_group": "R-3m", "property": "orbital make-up of the electronic states", "method": {"name": "r²SCAN, with Löwdin's projections of the states", "program": "our DFT code", "known_error": "In our tests on 61 crystals, our DFT code and VASP agreed within 0.05 eV on a centre and 1 point on a share nine times in ten, but another choice of orbitals often changes a share by 10 to 60% of itself, and typically moves a centre by 0.1 eV, or by 0.3 for an early metal's d and 0.7 for a metal's p."}, "notes": ["Our DFT code projects the states on free atoms' orbitals, made orthogonal by Löwdin's method, and our own script averages over energy, so counts and shares are approximate.", "A shell's centre is the mean energy of the middle 80% of its filled states, over all its element's atoms, and its marks are the means around their 10% and 90% points. Its count includes its share of the bonds, so a formally empty shell has one too.", "Energies are from the Fermi level, and states are counted down to −17 eV. A shell may have gaps between its marks, so its centre is a mean and needn't be a level. Weight in a distant band can pull a mark far out, and the centre too.", "Densities of states are of both spins, and are converged to about 5%, except beside narrow peaks and in dips. Those at the Fermi level are averaged over about 0.1 eV, so beside a steep edge they take in its tail.", "The rest of the states lies in shells that aren't named, such as most elements' outer s, or in no orbital, as between the atoms. Most metals' empty p shells aren't projected on, so their neighbours' counts and shares take in part of that weight.", "These states are calculated without spin–orbit coupling, which would split Bi 6p."], "structure": {"cell": {"a": 3.654, "c": 19.441}, "sites": [["Ti", "6c", 0, 0, 0.2256], ["Bi", "3a", 0, 0, 0], ["S", "3b", 0, 0, 0.5]], "relaxed_in": "r²SCAN", "starting_structure": "a calculated one from the Alexandria database"}, "values": {"filled_shells": {"Ti 3d": {"electrons_per_atom": 3.1, "centre_eV": -2.27, "lower_mark_eV": -7.0, "upper_mark_eV": -0.3}, "Bi 6s": {"electrons_per_atom": 1.7, "centre_eV": -11.34, "lower_mark_eV": -12.4, "upper_mark_eV": -9.0}, "Bi 6p": {"electrons_per_atom": 3.7, "centre_eV": -2.93, "lower_mark_eV": -5.4, "upper_mark_eV": -0.8}, "S 3p": {"electrons_per_atom": 4.5, "centre_eV": -6.28, "lower_mark_eV": -7.3, "upper_mark_eV": -5.1}}, "states_at_the_fermi_level_per_eV_per_atom": 0.79, "mean_states_per_eV_per_atom_in_ranges_from_the_fermi_level": {"−1.5 to 0 eV": 0.64, "−0.3 to 0 eV": 0.67, "0 to 0.3 eV": 0.84, "0 to 1.5 eV": 1.21}, "shares_at_the_fermi_level_percent": {"Ti 3d": 82, "Bi 6p": 10, "S 3p": 1, "the rest": 7}, "states_at_the_fermi_level_per_eV_per_atom_of_its_element": {"Ti 3d": 1.29, "Bi 6s": 0.011, "Bi 6p": 0.32, "S 3p": 0.025}}, "ground_state": {"method": "r²SCAN", "program": "our DFT code", "energy_above_hull_meV_per_atom": 97, "magnetic_order": "none"}, "notes_on_the_results": {"notes": ["Within 1.5 eV of the Fermi level the density of states, per eV and atom and averaged over about 0.1 eV, is highest (1.82) at +1.25 eV. Within 1.5 eV of the Fermi level it is lowest (0.32) at −1.30 eV."]}, "run_times": {"this_property": ["Our DFT code, r²SCAN single point with density of states (4 atoms, 11×11×11 k-mesh, 21×21×21 k-mesh for the density of states): 17 s on 16 vCPUs (Intel Xeon)."]}}